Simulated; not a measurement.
{"formula": "Fe3Ga", "space_group": "Fm-3m", "property": "relaxed structure and ground state", "method": {"name": "revPBE", "program": "dft", "in_general": "The crystal is relaxed with density functional theory in a plane-wave PAW code, using revPBE, a GGA functional, with spin. DFT starts from a learned potential's guess (PET-MAD or PET-OMat) where that lies near the starting structure, and from the starting structure too where the guess goes far. A few collinear magnetic orders are tried wherever a moment survives, and the relaxation keeps the starting symmetry unless such an order lowers it. All this is at 0 K, for perfectly ordered crystals, without zero-point energy, spin–orbit coupling, a Hubbard U or long-range dispersion forces.", "caveats": ["Fe–Ga crystals of this composition are usually body-centred cubic, and only partly ordered. This is their fully ordered form, in Fm-3m, with the same cubic axes."]}, "values": {"volume_Å3_per_atom": 12.28, "density_g_per_cm3": 8.02, "formation_energy_eV_per_atom": -0.08, "band_gap_eV": 0.0, "magnetic_order": "ferromagnetic", "net_spin_moment_μB_per_formula_unit": 6.53, "largest_atomic_spin_moment_μB": 2.46}, "structure": {"cell": {"a": 5.813}, "sites": [["Fe", "4a", 0, 0, 0], ["Fe", "8c", 0.25, 0.25, 0.25], ["Ga", "4b", 0.5, 0.5, 0.5]], "relaxed_in": "revPBE", "starting_structure": "a calculated one from the Materials Project", "before_relaxation": {"space_group": "Fm-3m", "cell": {"a": 5.783}, "sites": [["Fe", "4a", 0, 0, 0], ["Fe", "8c", 0.25, 0.25, 0.25], ["Ga", "4b", 0.5, 0.5, 0.5]]}}, "notes_on_the_results": {"notes": ["Relaxed Fe₃Ga: space group Fm-3m, 4 atoms in the primitive cell, 12.28 Å³ per atom, 8.02 g/cm³", "Neighbours: Fe1 has 8 Fe at 2.52 Å and 6 Ga at 2.91 Å. Fe2 has 10 Fe (4 at 2.52 and 6 at 2.91 Å) and 4 Ga at 2.52 Å. Ga has 14 Fe (8 at 2.52 and 6 at 2.91 Å).", "Formation energy: −0.080 eV per atom, from ferromagnetic bcc Fe (space group Im-3m) and α-Ga (space group Cmce).", "Magnetism: ferromagnetic, with a net moment of 6.53 μB per formula unit (μ₀M = 1.549 T). The moments within atomic spheres, whose radii are about 0.4 of each atom's shortest bond and so grow with it, are Fe1 2.46, Fe2 2.16, Ga −0.08 μB.", "This is the lowest state found from 14 collinear starts. On the structure relaxed from parallel spins, rougher runs with fewer k-points give the states these energies in meV per Fe, by the share of pairs that are opposed: parallel, 0; 1/4 of Fe1–Fe2 at 2.52 Å and half of Fe2–Fe2 at 2.91 Å, +67; 1/4 of Fe1–Fe2 at 2.52 Å and 1/3 of Fe2–Fe2 at 2.91 Å, +71; all of Fe1–Fe2 at 2.52 Å and none of Fe2–Fe2 at 2.91 Å, +298. With each relaxed and with the full k-points, the best other state of this shape lies 65 meV per Fe higher. One opposed order ends in a cell of another shape, which differs from this one by a strain of up to 12%, and lies 41 meV per Fe above this state. That isn't a coupling of the spins, and isn't counted as one. An order that turns over less often, as with two layers up and two down, or unevenly, as with one spin in four, lies closer to parallel spins, at +41 meV per Fe with the full k-points, but isn't counted as the best other state. The list leaves out further states, from +91 up.", "Band gap (revPBE): none, so it is a metal. The density of states at the Fermi level, averaged over about 0.1 eV, is 1.06 per eV per atom. Its spin polarisation is 51%, in favour of the minority spin."]}, "run_times": {"this_calculation": ["revPBE single point, 15 runs: from 5 s (4 atoms, 9×9×9 k-mesh, light settings) to 26 s (16 atoms, 216 k-points, spin-polarised, light settings) on 4 vCPUs (Intel Xeon), summing to 2.4 min.", "revPBE single point (16 atoms, 480 k-points, spin-polarised): 11 s on 16 vCPUs (AMD EPYC).", "revPBE relaxation, 2 runs (4 atoms, spin-polarised, 6 steps): 12 s (9×9×9 k-mesh) and 23 s (16×16×16 k-mesh) on 4 vCPUs (Intel Xeon).", "revPBE relaxation, 5 runs (spin-polarised): from 4 s (8 atoms, 392 k-points, 2 steps) to 20 s (16 atoms, 210 k-points, 10 steps) on 16 vCPUs (AMD EPYC), summing to 46 s.", "revPBE single point, 2 runs (spin-polarised, light settings): 47 s (4 atoms, 9×9×9 k-mesh) and 96 s (8 atoms, 432 k-points) on 4 vCPUs (Intel Xeon).", "revPBE single point with band energies (4 atoms, 16×16×16 k-mesh, bands at 145 k-points, spin-polarised): 12 s on 4 vCPUs (Intel Xeon).", "Together these used 37 vCPU-minutes."]}}